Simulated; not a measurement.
{"formula": "MgAu5Ge", "space_group": "P4/mmm", "property": "optical response and colour of a metal", "method": {"name": "r²SCAN", "program": "dft", "known_error": "In our tests on 21 metals, its reflectance near 633 nm missed the measured one by 4 percentage points in the median, but by 19 to 28 in copper, TiN and AuAl₂, and in an earlier test by 38 in VN."}, "notes": ["The spectrum is that of independent particles, without local fields or spin–orbit coupling. The free electrons' damping isn't calculated, but taken as 0.1 eV. The transitions between bands are smeared by 0.1 eV, and their lifetimes, which would smooth peaks and dips, are left out.", "A reflectance is a flat surface's at normal incidence, and the colour is that of its mirror reflection in daylight. They and ε are means over polarisations. The film is free-standing and has that mean ε, and the sunlight is AM1.5G. The sphere is far smaller than the wavelength, and a value for a range is a mean over photon energy.", "r²SCAN puts the filled d bands of Au too high, so any transitions from them begin too low, in a true metal by some tenths of an eV.", "The lowest plasmon is taken as the first energy at which ε₁ rises through zero with an ε₂ under 2, or under 5 if that zero is sharp."], "structure": {"cell": {"a": 4.224, "c": 7.177}, "sites": [["Mg", "1a", 0, 0, 0], ["Au", "1c", 0.5, 0.5, 0], ["Au", "4i", 0, 0.5, 0.2768], ["Ge", "1b", 0, 0, 0.5]], "relaxed_in": "r²SCAN", "starting_structure": "a calculated one from the Alexandria database"}, "values": {"unscreened_plasma_energy_of_free_electrons_eV": 7.09, "least_unscreened_plasma_energy_over_polarisations_eV": 6.66, "polarisation_of_plasmon_and_onset": "none, as they are those of the mean ε", "lowest_plasmon_eV": null, "interband_onset_eV": null, "reflectance_percent": {"450 nm": 53, "550 nm": 71, "633 nm": 75, "650 nm": 76}, "permittivity_at_633_nm": {"ε1": -15, "ε2": 11}, "interband_ε2": {"0.5 eV": 70, "0.75 eV": 50, "1 eV": 37, "1.25 eV": 18, "1.5 eV": 13, "2 eV": 10, "3 eV": 8.3, "5 eV": 4.7}, "plasmonic_quality_−ε1/ε2_at_633_nm": 1.3, "colour_CIELAB": {"L*": 87, "a*": -1, "b*": 15, "C*": 15}, "sunlight_absorbed_by_an_opaque_piece_percent": 24, "daylight_through_a_10_nm_film_percent": 37, "width_of_hyperbolic_range_eV": 0.0, "absorption_of_a_small_sphere_in_water_um2_per_um3": {"400 to 700 nm": 25, "700 to 1350 nm": 2.6}, "mean_interband_ε2_from_800_to_2500_nm": 36}, "ground_state": {"method": "r²SCAN", "program": "dft", "energy_above_hull_meV_per_atom": 101, "magnetic_order": "none"}, "notes_on_the_results": {"notes": ["The free electrons' plasma energy is 7.09 eV (7.3 across c and 6.7 along c). The mean ε₁ first rises through zero at 5.73 eV, but with an ε₂ of 4.5 that is too damped to count as a plasmon. With such a loss a zero counts only if its width is under a fifth of its energy, and this one's width is more than that energy. The mean ε has no plasmon up to 22 eV.", "The mean ε₂ of the transitions between bands is already over 1 at 0.3 eV, the lowest energy that is looked at, so no onset is given.", "The absorption of a small sphere of it in water has no strong, clear peak between 0.5 and 5 eV, but rises to 90 μm² per μm³ by 5 eV. The sphere's plasmon needs ε₁ near −3.5 and a small ε₂.", "From 5.69 eV to 6.28 eV, ε₁ is negative for one polarisation and positive for another. But to count as hyperbolic it has to be larger in size than ε₂ in both, and no such range is 0.05 eV wide. Within that stretch it comes nearest at 5.84 eV, where ε is 0.19 + 4.4i across c and −0.25 + 4.9i along c."]}, "run_times": {"this_property": ["r²SCAN single point with independent-particle optics (7 atoms, 486 k-points, 100 bands, k·p interpolation between the k-points): 1.9 min on 4 vCPUs (Intel Xeon)."]}}